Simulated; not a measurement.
{"formula": "SbH3C2O4F6", "space_group": "Cc", "property": "orbital make-up of the electronic states", "method": {"name": "r²SCAN+rVV10, with Löwdin's projections of the states", "program": "our DFT code", "known_error": "In our tests on 61 crystals, our DFT code and VASP agreed within 0.05 eV on a centre and 1 point on a share nine times in ten, but another choice of orbitals often changes a share by 10 to 60% of itself, and typically moves a centre by 0.1 eV, or by 0.3 for an early metal's d and 0.7 for a metal's p."}, "notes": ["Our DFT code projects the states on free atoms' orbitals, made orthogonal by Löwdin's method, and our own script averages over energy, so counts and shares are approximate.", "A shell's centre is the mean energy of the middle 80% of its filled states, over all its element's atoms, and its marks are the means around their 10% and 90% points. Its count includes its share of the bonds, so a formally empty shell has one too.", "Energies are from the valence-band top, and states are counted down to −12 eV, or −17 for Sb 5s. A shell may have gaps between its marks, so its centre is a mean and needn't be a level. Weight in a distant band can pull a mark far out, and the centre too.", "The shares of the highest filled and the lowest empty state are means over any states that are degenerate with them. Those within 0.3 eV can differ, since a flatter band nearby can outweigh that state.", "The rest of the states lies in shells that aren't named, such as most elements' outer s, or in no orbital, as between the atoms.", "These states are calculated without spin–orbit coupling, which would split Sb 5p.", "The remaining notes are on the crystal's structure and ground state.", "In a crystal of molecules, the gap in r²SCAN+rVV10 was typically 35 to 45% narrower than by G₀W₀ in our tests."], "caution": "Some of these results are doubtful; see the notes after them.", "values": {"filled_shells": {"Sb 5s": {"electrons_per_atom": 0.6, "centre_eV": -8.4, "lower_mark_eV": -8.6, "upper_mark_eV": -7.8}, "Sb 5p": {"electrons_per_atom": 0.8, "centre_eV": -5.18, "lower_mark_eV": -5.7, "upper_mark_eV": -3.7}, "H 1s": {"electrons_per_atom": 0.4, "centre_eV": -8.7, "lower_mark_eV": -11.6, "upper_mark_eV": -4.3}, "C 2p": {"electrons_per_atom": 1.9, "centre_eV": -6.74, "lower_mark_eV": -11.3, "upper_mark_eV": -3.1}, "O 2p": {"electrons_per_atom": 4.6, "centre_eV": -4.13, "lower_mark_eV": -9.4, "upper_mark_eV": -0.6}, "F 2p": {"electrons_per_atom": 5.6, "centre_eV": -3.1, "lower_mark_eV": -5.6, "upper_mark_eV": -2.0}}, "shares_within_0.3_eV_of_the_valence_band_top_percent": {"O 2p": 88, "C 2p": 4, "F 2p": 2, "the rest": 5}, "shares_within_0.3_eV_of_the_conduction_band_bottom_percent": {"C 2p": 49, "O 2p": 47, "F 2p": 1, "the rest": 3}, "shares_of_the_highest_filled_state_percent": {"O 2p": 88, "C 2p": 5, "F 2p": 2, "the rest": 5}, "shares_of_the_lowest_empty_state_percent": {"C 2p": 48, "O 2p": 47, "the rest": 4}}, "structure": {"cell": {"a": 12.67, "b": 8.853, "c": 8.353, "beta": 132.27}, "sites": [["Sb", "4a", 0, 0.1426, 0], ["H", "4a", 0.1135, 0.4903, 0.0284], ["H", "4a", 0.2402, 0.1383, 0.9564], ["H", "4a", 0.3218, 0.2502, 0.6117], ["C", "4a", 0.1776, 0.3362, 0.7052], ["C", "4a", 0.2773, 0.2009, 0.7823], ["O", "4a", 0.1162, 0.3504, 0.7677], ["O", "4a", 0.1749, 0.4204, 0.574], ["O", "4a", 0.295, 0.1093, 0.9142], ["O", "4a", 0.3431, 0.1754, 0.7198], ["F", "4a", 0.0097, 0.3568, 0.0025], ["F", "4a", 0.0987, 0.1425, 0.2969], ["F", "4a", 0.1785, 0.1268, 0.0733], ["F", "4a", 0.3271, 0.3416, 0.4442], ["F", "4a", 0.3967, 0.357, 0.2028], ["F", "4a", 0.49, 0.4294, 0.9955]], "relaxed_in": "r²SCAN+rVV10", "starting_structure": "a calculated one from the Materials Project"}, "ground_state": {"method": "r²SCAN+rVV10", "program": "our DFT code", "energy_above_hull_meV_per_atom": 72, "magnetic_order": "none"}, "notes_on_the_results": {"notes": ["What a shell has below the lowest energy that is counted, as in the 2s bands of N, O and F, is left out, so its count can be short. That limit may run through a band here, so the marks and centres of H 1s and C 2p may depend on it."]}, "run_times": {"this_property": ["Our DFT code, r²SCAN+rVV10 single point with density of states (32 atoms, 4×4×4 k-mesh, 9×9×9 k-mesh for the density of states): 90 s on 16 vCPUs (AMD EPYC)."]}}